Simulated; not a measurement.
{"subject": "Diffusion of one Pd adatom at a close-packed step of Ir(100)", "series": ["Adatoms at a close-packed step of Ir(100), in which the adatom changes", "Pd adatoms at a close-packed step of metals' fcc (100) faces, in which the substrate's metal changes"], "substrate": "The cell has Ir₈₀ and one adatom, in 10.84 × 12.42 Å at 84°, and is 23.5 Å high. It was cut from the fcc crystal (a = 3.834 Å in r²SCAN+rVV10), with close-packed rows along x, and its lowest 40 atoms are held. The slab is the vicinal (9 1 1) face, whose straight steps have no kinks and lie only four or five rows apart. The clean slab was relaxed in each semilocal method, also from one random shake, which found nothing lower by over 0.02 eV. No other reconstruction was tried, whatever the real face does.", "method": {"r²SCAN+rVV10": "Plane-wave PAW in the DFT code, with a cutoff of 570 eV (the middle of a smooth one), 3 × 3 k-points centred on Γ, Gaussian smearing of 0.15 eV extrapolated to zero, and a dipole correction. Spin is collinear, with a free moment. Each site and saddle is converged to 0.03 eV/Å on DFT's own forces, and each saddle's DFT curvature along its path is negative or nearly zero, unless a doubt says otherwise. Forces had an SCF tolerance of 1e-6 eV an atom, which is looser than the default. Each energy had the default, and the program's search for lower electronic states.", "PBEsol": "Converged in the same way at its own lattice constant (-0.1%), with a cutoff of 420 eV. Its points began at r²SCAN+rVV10's, and it had no search of its own for other sites or paths.", "RPBE": "Converged in the same way at its own lattice constant (+1.4%), with a cutoff of 420 eV. Its points began at r²SCAN+rVV10's, and it had no search of its own for other sites or paths.", "search": "The learned potential PET-MAD-S v1.6.0, corrected to this case's 29 r²SCAN+rVV10 points, proposed the structures. From 23 unlike places it found 5 sites and traced 7 paths between sites, and 3 exchanges with one surface atom, of which DFT followed the lowest if it came within about 0.6 eV of the hops. Every energy here is DFT's, but which sites a saddle joins, and the stability of each point in other directions, rest on that corrected potential. An exchange that DFT didn't follow can still end far below the adatom's lowest site.", "left_out": "The energies have no zero-point or thermal part, and no spin–orbit coupling. The cell is neutral, and the surface has no defects but those named."}, "known_errors": ["Against 5 measured barriers along steps, r²SCAN+rVV10's median error is 35% (0.27 eV), and against 10 measured Ehrlich–Schwoebel barriers it is 0.15 eV (120% of their mean size), with 0.68 eV the worst. PBEsol's are 39% and 136%, and RPBE's 30% and 98%. Always guessing the median measured value would err by 18% and 0.05 eV (44%), so both miss our marks. It was noticed afterwards that one measured descent probably counts from a trap at the step's brink. Counted so, r²SCAN+rVV10's median error falls to 0.10 eV (85%), which still misses. Real steps have kinks, at which descent can be easier. On flat faces, mostly of metals, r²SCAN+rVV10's barriers have a median error of 26% against 87 measurements, which misses our mark of 20%.", "Against 26 measured adsorption energies of metal atoms, nearly all on metals, r²SCAN+rVV10's median error is 26% (0.53 eV; always guessing the measured median gives 15%), and it binds too strongly in 21. That misses our mark of 10%.", "A harder search from other starts, begun on another potential, was made for 7 random cases of this sort (1 slower one had not ended, and may do worse). It changed none of 27 barriers by over 0.03 eV, and 1 more had a value in only one of the searches. Rearranged structures are only met by chance, and it met one over 0.1 eV below the usual search's lowest in none of those cases.", "In 4 random cases at steps, one more layer with a finer k-mesh and more vacuum changed barriers by a mean of 0.02 eV (4% of their mean size) and at most 0.05 eV, and adsorption energies by a mean of 0.01 eV (1% or less of their mean size) and at most 0.01 eV. It changed one case's Ehrlich–Schwoebel barriers by more, from +0.09 to -0.06 eV by a hop, and from -0.07 to -0.16 by exchange. Wider terraces weren't tried. "], "meanings": "An adsorption energy is from the clean slab and the free atom, and is negative where the atom binds. The terrace's hop runs along the step, between the first and second rows behind the edge's own. A barrier for descending counts from the lowest site at the brink, or from the terrace's if the brink has none. An Ehrlich–Schwoebel barrier is the descent's saddle less that of the terrace's hop. In an exchange the adatom takes the place of an atom of the edge, and pushes it out to the step's foot. Exchange on the terrace and along the foot isn't covered, though on some (100) faces it is the terrace's easier move.", "energies_eV": {"barrier for hopping on the terrace": {"r²SCAN+rVV10": 0.896, "PBEsol": 0.921, "RPBE": 0.753}, "barrier for hopping along the step's foot": {"r²SCAN+rVV10": 0.598, "PBEsol": 0.638, "RPBE": 0.501}, "barrier for descending by a hop": {"r²SCAN+rVV10": 1.148, "PBEsol": 1.161, "RPBE": 0.912}, "Ehrlich–Schwoebel barrier, by a hop": {"r²SCAN+rVV10": 0.222, "PBEsol": 0.185, "RPBE": 0.11}, "energy at the step's foot, from the terrace": {"r²SCAN+rVV10": -0.272, "PBEsol": -0.299, "RPBE": -0.145}, "adsorption energy at the step's foot": {"r²SCAN+rVV10": -5.014, "PBEsol": -4.998, "RPBE": -3.694}}, "agreement_between_methods": ["The barrier for hopping along the step's foot spans 0.137 eV among these 3 methods, or 24% of their mean size.", "The adsorption energy at the step's foot spans 1.320 eV among these 3 methods, or 29% of their mean size.", "They agree on the sign of each energy that more than one of them gives."], "rates_per_second": {"about": "At 25, 100, 250 and 400 °C, for crossing one copy of that saddle from the site that its barrier counts from, by transition-state theory with no tunnelling or recrossing. Every method takes r²SCAN+rVV10's prefactors, which treat the adatom alone, on a held slab, as a quantum harmonic oscillator. The prefactors haven't been checked against measurements, and an error of 0.1 eV in a barrier changes a rate 49-fold at 25 °C and 5.6-fold at 400 °C.", "hopping on the terrace": {"prefactor": "3.0e12, 3.0e12, 3.0e12, 3.0e12 (from vibrations of 3.0, 3.1 and 5.1 THz at the site, and 3.1 and 5.3 THz across the saddle)", "r²SCAN+rVV10": "2.1e-3, 2.3e0, 6.9e3, 5.8e5", "PBEsol": "8.0e-4, 1.1e0, 4.0e3, 3.8e5", "RPBE": "5.6e-1, 2.0e2, 1.6e5, 6.8e6", "fastest_over_slowest": "6.9e2, 1.9e2, 42, 18"}, "hopping along the step's foot": {"prefactor": "4.5e12, 4.5e12, 4.5e12, 4.4e12 (from vibrations of 3.2, 3.5 and 5.0 THz at the site, and 2.4 and 5.3 THz across the saddle)", "r²SCAN+rVV10": "3.5e2, 3.7e4, 7.7e6, 1.5e8", "PBEsol": "7.4e1, 1.1e4, 3.2e6, 7.4e7", "RPBE": "1.5e4, 7.7e5, 6.6e7, 7.9e8", "fastest_over_slowest": "2.1e2, 71, 21, 11"}, "descending by a hop": {"prefactor": "3.1e12, 3.1e12, 3.1e12, 3.1e12 (from vibrations of 3.1, 3.1 and 5.1 THz at the site, and 2.9 and 5.4 THz across the saddle)", "r²SCAN+rVV10": "1.2e-7, 9.7e-4, 2.7e1, 7.9e3", "PBEsol": "7.4e-8, 6.5e-4, 2.0e1, 6.3e3", "RPBE": "1.2e-3, 1.5e0, 5.1e3, 4.6e5", "fastest_over_slowest": "1.6e4, 2.3e3, 2.5e2, 73"}}, "sites_and_saddles_in_r²SCAN+rVV10": {"terrace site": {"nearest_neighbours_A": "4 Ir at 2.64", "distance_beyond_the_edge's_row_A": -4.02, "height_over_the_edge's_row_A": 1.89, "most_displaced_atom_of_the_slab": "Ir, by 0.03 Å", "adatom's_Bader_charge_e": 0.03, "adatom's_Hirshfeld_moment_muB": 0.0, "change_in_the_work_function_eV": -0.32, "atoms_around_the_adatom_A": "Pd 0.00 0.00 0.00; Ir 1.37 -1.09 -1.97; Ir -1.38 -1.09 -1.97; Ir -1.38 1.61 -1.58; Ir 1.38 1.61 -1.58; Ir 0.00 0.52 -3.59"}, "saddle on the terrace": {"energy_over_the_terrace_site_eV": 0.896, "nearest_neighbours_A": "1 Ir at 2.49, 1 Ir at 2.50", "distance_beyond_the_edge's_row_A": -4.02, "height_over_the_edge's_row_A": 2.13, "most_displaced_atom_of_the_slab": "Ir, by 0.07 Å", "adatom's_Bader_charge_e": 0.06, "adatom's_Hirshfeld_moment_muB": 0.0, "change_in_the_work_function_eV": -0.37, "adatom's_rough_share_of_the_motion_along_the_path": 0.98, "atoms_around_the_adatom_A": "Pd 0.00 0.00 0.00; Ir 0.00 -1.10 -2.23; Ir 0.00 1.71 -1.82; Ir -2.71 -1.04 -2.22; Ir 2.71 -1.04 -2.22; Ir -2.71 1.65 -1.83; Ir 2.71 1.65 -1.83; Ir 1.35 0.56 -3.83; Ir -1.35 0.56 -3.83"}, "site at the brink": {"energy_over_the_terrace_site_eV": -0.03, "nearest_neighbours_A": "2 Ir at 2.63, 2 Ir at 2.65", "distance_beyond_the_edge's_row_A": -1.33, "height_over_the_edge's_row_A": 1.85, "most_displaced_atom_of_the_slab": "Ir, by 0.04 Å", "adatom's_Bader_charge_e": 0.01, "adatom's_Hirshfeld_moment_muB": 0.0, "change_in_the_work_function_eV": -0.34, "atoms_around_the_adatom_A": "Pd 0.00 0.00 0.00; Ir -1.38 -1.09 -1.95; Ir 1.38 -1.09 -1.95; Ir 1.37 1.60 -1.61; Ir -1.37 1.61 -1.61; Ir 0.00 0.53 -3.59"}, "saddle of the descent by a hop": {"energy_over_the_terrace_site_eV": 1.118, "nearest_neighbours_A": "2 Ir at 2.49", "distance_beyond_the_edge's_row_A": 0.94, "height_over_the_edge's_row_A": 1.89, "most_displaced_atom_of_the_slab": "Ir, by 0.06 Å", "adatom's_Bader_charge_e": 0.04, "adatom's_Hirshfeld_moment_muB": 0.0, "change_in_the_work_function_eV": -0.41, "adatom's_rough_share_of_the_motion_along_the_path": 1.0, "atoms_around_the_adatom_A": "Pd 0.00 0.00 0.00; Ir 1.39 -0.61 -1.98; Ir -1.39 -0.61 -1.98; Ir 0.00 1.03 -3.46; Ir 1.36 -3.29 -2.37; Ir -1.36 -3.29 -2.37"}, "site at the step's foot": {"energy_over_the_terrace_site_eV": -0.272, "nearest_neighbours_A": "2 Ir at 2.63, 2 Ir at 2.69, 1 Ir at 2.75", "distance_beyond_the_edge's_row_A": 2.75, "height_over_the_edge's_row_A": 0.08, "most_displaced_atom_of_the_slab": "Ir, by 0.05 Å", "adatom's_Bader_charge_e": 0.05, "adatom's_Hirshfeld_moment_muB": 0.0, "change_in_the_work_function_eV": -0.15, "atoms_around_the_adatom_A": "Pd 0.00 0.00 0.00; Ir 1.38 -1.06 -1.97; Ir -1.38 -1.06 -1.97; Ir 1.37 1.63 -1.64; Ir -1.37 1.63 -1.64; Ir 0.00 -2.70 -0.49; Ir 0.00 0.57 -3.68; Ir 2.72 -2.71 -0.49; Ir -2.72 -2.71 -0.49"}, "saddle along the step's foot": {"energy_over_the_terrace_site_eV": 0.326, "nearest_neighbours_A": "1 Ir at 2.50, 1 Ir at 2.71, 1 Ir at 2.76, 1 Ir at 2.91", "distance_beyond_the_edge's_row_A": 2.47, "height_over_the_edge's_row_A": 0.43, "most_displaced_atom_of_the_slab": "Ir, by 0.13 Å", "adatom's_Bader_charge_e": 0.06, "adatom's_Hirshfeld_moment_muB": 0.0, "change_in_the_work_function_eV": -0.18, "adatom's_rough_share_of_the_motion_along_the_path": 0.99, "atoms_around_the_adatom_A": "Pd 0.00 0.00 0.00; Ir -0.24 -0.75 -2.38; Ir 1.11 -2.34 -0.79; Ir -0.24 1.95 -1.94; Ir -1.57 -2.32 -0.79; Ir 2.49 -0.70 -2.26; Ir 2.47 1.95 -1.96; Ir -2.96 -0.70 -2.27; Ir -2.95 1.94 -1.97"}}, "clean_surface": {"work_function_eV": {"r²SCAN+rVV10": 5.59, "PBEsol": 5.56, "RPBE": 5.28}}, "free_atom": {"moment_muB": {"r²SCAN+rVV10": 0.0, "PBEsol": 0.0, "RPBE": 0.0}}, "run_times": ["r²SCAN+rVV10 relaxation of a bulk metal in the DFT code (1 atoms): 12 s on 8 vCPUs (AMD EPYC).", "r²SCAN+rVV10 relaxation of a clean slab (80 atoms): 917 s on 16 vCPUs (AMD EPYC).", "search for sites and paths on the learned potential PET-MAD-S v1.6.0 (81 atoms): 291 s on 8 vCPUs (Intel Xeon).", "r²SCAN+rVV10 single points that steer the search in the DFT code, 7 runs (81 atoms): 20 to 32 s each on one H100.", "search for sites and paths on the learned potential PET-MAD-S v1.6.0, corrected to the DFT points so far, 4 runs (81 atoms): 323 to 445 s each on 8 vCPUs (AMD EPYC, Intel Xeon).", "r²SCAN+rVV10 points that settle a minimum, and its search for lower states, in the DFT code, 4 runs (81 atoms): 56 to 81 s each on one H100.", "r²SCAN+rVV10 points that settle a saddle, and its search for lower states, in the DFT code, 4 runs (81 atoms): 66 to 93 s each on one H100.", "r²SCAN+rVV10 single point of a clean slab, with the search for lower states, in the DFT code (80 atoms): 865 s on 16 vCPUs (AMD EPYC).", "r²SCAN+rVV10 states of a free atom in the DFT code (1 atoms): 141 s on 8 vCPUs (AMD EPYC).", "r²SCAN+rVV10 single points for the adatom's vibrations in the DFT code, 6 runs (81 atoms): 29 to 45 s each on one H100.", "PBEsol relaxation of a bulk metal in the DFT code (1 atoms): 8 s on 8 vCPUs (AMD EPYC).", "PBEsol relaxation of a clean slab, 2 runs (80 atoms): 46 to 311 s each on 16 vCPUs (AMD EPYC).", "PBEsol single point of a clean slab, with the search for lower states, in the DFT code (80 atoms): 323 s on 16 vCPUs (AMD EPYC).", "PBEsol states of a free atom in the DFT code (1 atoms): 14 s on 8 vCPUs (AMD EPYC).", "PBEsol points that settle a minimum, and its search for lower states, in the DFT code, 3 runs (81 atoms): 37 to 43 s each on one H100.", "PBEsol points that settle a saddle, and its search for lower states, in the DFT code, 4 runs (81 atoms): 37 to 53 s each on one H100.", "RPBE relaxation of a bulk metal in the DFT code (1 atoms): 9 s on 8 vCPUs (AMD EPYC).", "RPBE relaxation of a clean slab, 2 runs (80 atoms): 50 to 303 s each on 16 vCPUs (AMD EPYC).", "RPBE single point of a clean slab, with the search for lower states, in the DFT code (80 atoms): 371 s on 16 vCPUs (AMD EPYC).", "RPBE states of a free atom in the DFT code (1 atoms): 18 s on 8 vCPUs (AMD EPYC).", "RPBE points that settle a minimum, and its search for lower states, in the DFT code, 3 runs (81 atoms): 32 to 59 s each on one H100.", "RPBE points that settle a saddle, and its search for lower states, in the DFT code, 4 runs (81 atoms): 44 to 54 s each on one H100."]}